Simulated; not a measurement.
{"formula": "CoPtSi4", "space_group": "P4/mmm", "property": "optical response and colour of a metal", "method": {"name": "r²SCAN", "program": "dft", "known_error": "In our tests on 21 metals, its reflectance near 633 nm missed the measured one by 4 percentage points in the median, but by 19 to 28 in copper, TiN and AuAl₂, and in an earlier test by 38 in VN."}, "notes": ["The spectrum is that of independent particles, without local fields or spin–orbit coupling. The free electrons' damping isn't calculated, but taken as 0.1 eV. The transitions between bands are smeared by 0.1 eV, and their lifetimes, which would smooth peaks and dips, are left out.", "A reflectance is a flat surface's at normal incidence, and the colour is that of its mirror reflection in daylight. They and ε are means over polarisations. The film is free-standing and has that mean ε, and the sunlight is AM1.5G. The sphere is far smaller than the wavelength, and a value for a range is a mean over photon energy. The dip is the lowest clear local minimum from 390 to 750 nm, and its place is only rough.", "The lowest plasmon is taken as the first energy at which ε₁ rises through zero with an ε₂ under 2, or under 5 if that zero is sharp. The strongest peak of energy loss can lie far higher. Over 8 eV ε₁ often grazes zero, so the plasmon can be many eV wide, and another zero could have counted. Its energy hasn't been tested against measurement."], "values": {"unscreened_plasma_energy_of_free_electrons_eV": 5.12, "least_unscreened_plasma_energy_over_polarisations_eV": 4.58, "polarisation_of_plasmon_and_onset": "across c", "lowest_plasmon_eV": 20.86, "interband_onset_eV": null, "reflectance_percent": {"450 nm": 38, "550 nm": 32, "633 nm": 36, "650 nm": 38}, "permittivity_at_633_nm": {"ε1": 1.4, "ε2": 8.6}, "dip_in_reflectance": {"wavelength_nm": 560, "reflectance_percent": 32}, "interband_ε2": {"0.5 eV": 33, "0.75 eV": 43, "1 eV": 24, "1.25 eV": 14, "1.5 eV": 11, "2 eV": 7.9, "3 eV": 10, "5 eV": 12}, "colour_CIELAB": {"L*": 64, "a*": 4, "b*": -6, "C*": 7}, "sunlight_absorbed_by_an_opaque_piece_percent": 48, "daylight_through_a_10_nm_film_percent": 46, "width_of_hyperbolic_range_eV": 0.0, "absorption_of_a_small_sphere_in_water_um2_per_um3": {"400 to 700 nm": 14, "700 to 1350 nm": 9.6}, "mean_interband_ε2_from_800_to_2500_nm": 25}, "structure": {"cell": {"a": 3.819, "c": 5.794}, "sites": [["Co", "1a", 0, 0, 0], ["Pt", "1d", 0.5, 0.5, 0.5], ["Si", "4i", 0, 0.5, 0.2257]], "relaxed_in": "r²SCAN", "starting_structure": "a guess, made by putting other elements into another crystal's structure, and relaxing or resizing it with learned potentials"}, "ground_state": {"method": "r²SCAN", "program": "dft", "energy_above_hull_meV_per_atom": 0, "magnetic_order": "none"}, "notes_on_the_results": {"notes": ["The free electrons' plasma energy is 5.12 eV (5.4 across c and 4.6 along c). The plasmon is given for light polarised across c, where the crystal conducts best. That polarisation's ε₁ first rises through zero at 1.82 eV, but with an ε₂ of 7.8 that is too damped to count as a plasmon. The lowest zero that is sharp, or has little loss, is the plasmon at 20.86 eV.", "Up to 8 eV, the mean ε₂ of the transitions between bands has local peaks of 46 at 0.7 eV, 15 at 3.8 eV and 12 at 7.7 eV. For light polarised across c, the ε₂ of the transitions between bands is already over 1 at 0.3 eV, the lowest energy that is looked at, so no onset is given. A clear window, in which it stays under 1 just above the plasmon, is looked for only where the plasmon lies under 5 eV.", "At 633 nm, by axis, ε is 2.1 + 7.1i across c and 0.00 + 12i along c. Depending on the polarisation, it reflects 32% across c and 45% along c, a contrast of 13 points.", "Between 0.5 and 5 eV, a small sphere of it in water absorbs with its most prominent peak at 1.86 eV, where its cross-section for each volume is 18 μm² per μm³ and ε is 0.64 + 7.6i for the polarisation that absorbs most. By 5 eV that cross-section has risen further, to 39. The sphere's plasmon needs ε₁ near −3.5 and a small ε₂.", "From 4.81 eV to 5.90 eV, ε₁ is negative for one polarisation and positive for another, and that is the widest of several such stretches. But to count as hyperbolic it has to be larger in size than ε₂ in both, and no such range is 0.05 eV wide. Within that stretch it comes nearest at 5.20 eV, where ε is 3.0 + 10i across c and −2.3 + 12i along c."]}, "run_times": {"this_property": ["r²SCAN single point with independent-particle optics (6 atoms, 640 k-points, 320-point k-mesh for the optics, 63 bands, k·p interpolation between the k-points): 20 s on 4 vCPUs (AMD EPYC)."]}}